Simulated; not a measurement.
{"step": "SiH4* + Cl* → SiH3* + HCl*", "face": "tetragonal MoSi₂(110)", "about": "Part of a network of reactions for the thermal atomic layer deposition of MoSi2 on itself. The slab was cut from the crystal at rev-vdW-DF2's lattice (a = 3.215, c = 7.867 Å), and is 6.8 Å thick, with its lowest 50% of atoms held and Mo and Si outermost. In rev-vdW-DF2 its surface energy is 8% above that of the lowest face that was tried, (112), at chemical potentials midway between those of the film's equilibria with its two neighbouring solids. In rev-vdW-DF2's tests of this slab with Cl, CO and an adatom, a finer k-mesh than the energies' moved an energy of adsorption by up to 0.005 eV (0.2%), a wider cell (where the site was the same) by 0.007 eV (0.3%), and more held layers by 0.04 eV (2.1%), where the percentages are of those energies' mean size. The film is taken to be this form of the crystal, though it may grow in another, or be amorphous.", "method": "Plane-wave PAW DFT in our DFT code. rev-vdW-DF2 made the structures and vibrations, from starts that learned potentials proposed, and r²SCAN+rVV10, optB88-vdW and RPBE are single points on those structures. optB88-vdW is close kin to rev-vdW-DF2, so their agreement shows little, and RPBE has no dispersion, so it binds large fragments too weakly. A star marks what is adsorbed. Each fragment is alone in its cell on a clean face, where a film that grows is crowded and rough. Energies are electronic, with no zero-point energy unless they say so. The slab is Mo28Si56, with its lowest 42 atoms held, in a cell of 1.25 nm² by 22.5 Å, with a dipole correction. Its k-mesh is 2×2 shifted for structures and 3×3 for energies, which are extrapolated from a Gaussian smearing of 0.2 eV. Each energy had a search for lower electronic states. rev-vdW-DF2's also tested for a magnet, and the other methods have spin only where it found one. Wavenumbers are with the slab held still, so by the reduced mass the stretch of a bond to one of its atoms is too low, by up to about half where that atom is much the lighter. Reactants and products are each at their lowest found, and apart, from runs that aren't among those timed here. For a metal complex that any cycle doses, a whole silane, H2, O2, O3 and N2O, that is only among the forms in which it lands from the gas. Atoms count as bonded within 1.22 times the sum of their covalent radii plus 0.1 Å, and hollows of different stacking aren't told apart.", "search": "The learned potential PET-MAD began 18 scans and 40 guesses with the bonds half made, and refined the lowest, which it also tried at 24 other places. Another learned potential climbed from 32 copies of the lowest tops. DFT tried 2 of the lowest paths, and a lower one may exist. Moves between sites and conformers are taken to be faster than the step. One calculator jumped between all these structures, which is the likely cause of any warning on its trajectory's energy.", "known_errors": ["Against 15 barriers of small molecules on Ru, Rh, Ir and NiAl, derived from measurements (three are those of functionals that match molecular beams, one of them RPBE), the mean absolute error was 0.41 eV (46% of the mean size) in rev-vdW-DF2, 0.50 (55%) in r²SCAN+rVV10, 0.35 (39%) in optB88-vdW and 0.16 (18%) in RPBE. On average rev-vdW-DF2 put the 7 from the gas 0.56 eV (77%) too low, the 5 splittings on the surface 0.29 eV (31%) too low and the 3 recombinations 0.28 eV (22%) too high. In rev-vdW-DF2, 29 differences between them of over 0.2 eV (0.87 on average) were 58% off, and 86% had the right sign. So rev-vdW-DF2 missed our pass mark (0.2 eV and 25%, with differences under 50% off and 85% right in sign). RPBE met it. Trends between faces are barely tested. No measured case had a halogen, a precursor or a large ligand, or was on Mo or a silicide.", "A random 162 steps were searched again on PET-MAD alone, about three times as hard and from another seed. In rev-vdW-DF2 its top was over 0.1 eV lower (about 14% of a typical barrier) in 24, and that much higher in 11. Only 10 of the lower ones were converged saddles that lead to the products, and those were at most 0.5 eV lower.", "As a test of the program alone, VASP made r²SCAN+rVV10 single points on the same structures for 1099 steps of smaller fragments without spin. Its barriers differed from our DFT code's by a mean 0.004 eV (0.6% of their mean size), and by at most 0.03."], "outcome": "The top is a saddle that was converged on DFT's forces, with a negative curvature along its mode. DFT relaxations from its two sides gave the structures before and after it. Those could stop at 0.05 eV/Å, so either may be a shelf and no true minimum.", "top_above_the_reactants_eV": {"rev-vdW-DF2": 1.13, "r²SCAN+rVV10": 1.2, "optB88-vdW": 1.15, "RPBE": 1.1, "range": "0.10 eV, 9% of their mean size (0.07 eV without RPBE)"}, "reaction_energy_eV": {"rev-vdW-DF2": 1.2, "r²SCAN+rVV10": 1.29, "optB88-vdW": 1.21, "RPBE": 1.12, "range": "0.17 eV, 14% of their mean size (0.09 eV without RPBE)", "signs": "agree"}, "rates": {"about": "By transition-state theory, at kT/h over the highest in free energy of the top and the two sides, with no tunnelling, diffusion or count of equivalent paths. Where two fragments meet, a constant is per site, and is to be multiplied by both coverages. The adsorbate's atoms vibrate harmonically on a rigid slab, with imaginary modes and those under 50 cm⁻¹ raised to that, which understates the entropy of what is loosely bound.", "°C": [200, 300, 400], "forward": {"rev-vdW-DF2_zero_point_change_to_the_top_eV": 0.02, "rev-vdW-DF2_prefactor_over_the_top_at_300_°C_per_s": "3.2e+12", "log10_rate_constant_per_s": {"rev-vdW-DF2": [0.2, 2.4, 3.9], "r²SCAN+rVV10": [-0.7, 1.7, 3.4], "optB88-vdW": [0.0, 2.2, 3.7], "RPBE": [0.5, 2.6, 4.1], "range": [1.2, 0.9, 0.7], "range_without_RPBE": [0.9, 0.7, 0.5]}}, "backward": {"rev-vdW-DF2_zero_point_change_to_the_top_eV": -0.03, "rev-vdW-DF2_prefactor_over_the_top_at_300_°C_per_s": "7.5e+11", "log10_rate_constant_per_s": {"rev-vdW-DF2": [12.9, 12.7, 12.6], "r²SCAN+rVV10": [13.0, 12.9, 12.8], "optB88-vdW": [12.7, 12.6, 12.5], "RPBE": [12.4, 12.3, 12.2], "range": [0.6, 0.6, 0.6], "range_without_RPBE": [0.3, 0.3, 0.3]}}}, "in_rev-vdW-DF2": {"apart": {"SiH4*": "Si to 2 Mo and 2 Si; H to 1 Mo (×2)", "Cl*": "Cl to 1 Mo", "HCl*": "Cl to 1 Mo", "SiH3*": "Si to 1 Mo and 1 Si; H to 1 Mo"}, "along_the_path": {"before": {"eV_against_the_top_on_the_structures_mesh": -0.89, "parting_Si1–H4_Å": 1.64, "forming_H4–Cl6_Å": 2.83, "bonded": "Si to 1 Mo and 1 Si; H to 1 Si; H to 1 Mo; Cl to 1 Mo"}, "top": {"eV_against_the_top_on_the_structures_mesh": 0.0, "parting_Si1–H4_Å": 2.38, "forming_H4–Cl6_Å": 1.34, "bonded": "Si to 1 Mo and 1 Si; H to 1 Mo; Cl to 1 Mo"}, "after": {"eV_against_the_top_on_the_structures_mesh": -0.04, "parting_Si1–H4_Å": 2.55, "forming_H4–Cl6_Å": 1.33, "bonded": "Si to 1 Mo and 1 Si; H to 1 Mo; Cl to 1 Mo"}}, "at_the_top": {"bonds_to_the_slab_Å": {"Si1–Si(s)": [2.35], "Si1–Mo(s)": [2.58], "H5–Mo(s)": [1.83], "Cl6–Mo(s)": [2.62]}, "own_bonds_Å": {"Si1–H2": 1.51, "Si1–H3": 1.5, "Si1–H5": 1.71, "H4–Cl6": 1.34}, "bader_charge_e": -0.35, "bader_charges_e": {"Si1": 1.51, "H2": -0.65, "H3": -0.65, "H4": 0.28, "H5": -0.51, "Cl6": -0.34}, "work_function_eV": {"clean": 4.45, "with_it": 4.41}, "d_band_centre_of_the_bonded_atoms_when_clean_eV": -0.11, "largest_move_of_a_slab_atom_Å": 0.27, "wavenumbers_cm-1": "80i 76 109 160 210 252 305 384 444 460 614 662 886 1044 1493 2060 2101 2140", "structure_Å": "Si1 0.00 0.00 2.12; H2 -0.86 0.75 3.11; H3 1.01 -0.80 2.88; H4 0.37 2.30 2.62; H5 -1.19 -1.18 1.75; Cl6 0.14 3.63 2.55; Si(s) 0.86 1.11 0.24; Mo(s) -0.94 -1.02 -0.06; Mo(s) -0.06 3.54 -0.06"}}, "notes": ["In rev-vdW-DF2, r²SCAN+rVV10, optB88-vdW the top lies below the reactants or the products, so the barrier is only the rise to the higher of those."], "run_times": ["a search for a fragment's poses with the learned potential PET-MAD (89 atoms): 346 s on 16 vCPUs (Intel Xeon).", "a search for a step's saddles with the learned potential PET-MAD (90 atoms): 1,496 s on 16 vCPUs (AMD EPYC).", "rev-vdW-DF2 search for a saddle and its ends in our DFT code, with the learned potential PET-MAD choosing the steps (90 atoms): 1,018 s on 16 vCPUs (Intel Xeon).", "rev-vdW-DF2 relaxation of a slab in our DFT code (84 atoms): 23 s on 16 vCPUs (AMD EPYC).", "rev-vdW-DF2 single point on a slab in our DFT code, with a search for lower electronic states, 3 runs (84 to 90 atoms): 35 to 417 s each on 16 vCPUs (AMD EPYC, Intel Xeon).", "r²SCAN+rVV10 single point on a slab in our DFT code, with a search for lower electronic states, 2 runs (84 to 90 atoms): 118 to 251 s each on 16 vCPUs (AMD EPYC, Intel Xeon).", "optB88-vdW single point on a slab in our DFT code, with a search for lower electronic states, 2 runs (84 to 90 atoms): 61 to 63 s each on 16 vCPUs (AMD EPYC, Intel Xeon).", "RPBE single point on a slab in our DFT code, with a search for lower electronic states, 2 runs (84 to 90 atoms): 29 to 101 s each on 16 vCPUs (AMD EPYC, Intel Xeon).", "searches for saddles and their ends with a learned potential, and not DFT (90 atoms): 17 s on one shared H100.", "rev-vdW-DF2 force constants of an adsorbate by finite differences in our DFT code (90 atoms): 721 s on 16 vCPUs (AMD EPYC)."]}